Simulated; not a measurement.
{"material": "amorphous Al₇₇Zr₂₃ oxide", "nominal_atomic_percent": {"Al": 29.45, "O": 61.76, "Zr": 8.8}, "how_its_cells_were_made": "The learned potential PET-MAD-S 1.6 cooled 6 melts of about 102 atoms (starting temperature 3500 to 3900 K) at 76 to 86 K/ps, with its pressure corrected to DFT's, to 45% of their starting temperature, and then to 300 K in a few ps. VASP, in r²SCAN+rVV10 without spin, then relaxed each glass's atoms and volume at 0 K. Springs kept the hot anions from pairing. So fast a quench leaves more disorder than a real glass has, and the composition may really crystallise or unmix.", "cell": "Number 4 of 6. One cell's values scatter about the glass's.", "atoms_in_the_cell": {"Al": 30, "O": 63, "Zr": 9}, "structure": {"method": "A learned potential's quench, last relaxed in r²SCAN+rVV10 by our DFT code.", "cubic_cell_side_angstrom": 10.44, "positions_angstrom": {"Al": [[0.95, 6.94, 10.25], [2.41, 2.11, 7.79], [7.72, 9.41, 2.43], [5.13, 2.59, 6.07], [6.81, 7.5, 5.24], [3.02, 3.57, 2.38], [0.95, 5.66, 7.59], [9.17, 7.01, 1.27], [4.43, 1.35, 9.84], [2.47, 8.64, 2.33], [7.75, 9.75, 7.54], [5.64, 3.53, 1.43], [6.88, 5.86, 10.15], [8.61, 3.93, 1.25], [4.89, 5.84, 6.81], [0.22, 8.61, 7.71], [7.38, 3.31, 3.93], [5.1, 3.9, 8.82], [9.42, 5.26, 5.21], [2.42, 9.74, 9.52], [9.15, 4.36, 8.62], [10.38, 0.35, 2.66], [7.76, 2.11, 8.92], [0.53, 5.16, 2.69], [1.59, 1.77, 0.31], [6.22, 9.04, 10.13], [1.91, 4.04, 9.58], [4.75, 0.35, 1.99], [2.44, 7.82, 5.67], [8.21, 6.69, 7.3]], "O": [[2.88, 0.64, 0.16], [10.3, 6.17, 3.98], [9.83, 7.96, 10.38], [5.91, 7.3, 10.27], [7.2, 3.36, 2.17], [2.85, 2.54, 3.78], [1.2, 1.42, 6.54], [3.48, 0.59, 8.25], [1.21, 2.35, 9.16], [7.88, 4.69, 4.76], [0.46, 1.01, 4.18], [5.87, 7.15, 3.85], [7.65, 9.06, 0.63], [8.86, 8.36, 7.79], [0.45, 0.74, 1.01], [3.6, 3.01, 9.2], [5.53, 3.94, 7.1], [5.99, 2.16, 9.15], [1.74, 6.14, 6.04], [8.82, 0.24, 1.88], [5.85, 4.46, 10.39], [9.63, 5.52, 7.03], [8.42, 1.96, 4.38], [8.57, 7.82, 2.64], [8.43, 0.49, 6.46], [4.67, 2.07, 1.37], [0.37, 6.32, 1.4], [3.28, 10.22, 2.83], [7.9, 5.68, 8.76], [3.36, 2.44, 6.19], [8.73, 2.92, 7.59], [8.55, 7.16, 5.49], [6.28, 9.37, 8.43], [0.71, 9.14, 2.84], [5.93, 2.49, 4.5], [4.07, 7.51, 6.45], [3.68, 8.62, 8.86], [0.17, 3.82, 5.3], [8.11, 5.65, 0.95], [4.52, 5.67, 8.57], [6.56, 9.12, 5.95], [2.0, 4.15, 7.55], [5.54, 0.88, 6.39], [2.06, 8.39, 0.37], [2.18, 4.91, 3.28], [4.12, 5.16, 5.26], [0.71, 8.56, 5.99], [1.05, 7.23, 8.42], [6.2, 10.29, 2.96], [5.18, 10.27, 0.33], [2.05, 3.34, 0.95], [8.33, 0.44, 9.03], [8.54, 3.28, 10.05], [2.38, 5.71, 10.16], [6.51, 6.56, 6.71], [2.64, 7.65, 3.9], [0.27, 4.93, 9.25], [3.09, 9.68, 5.73], [8.48, 9.64, 4.16], [3.86, 7.43, 1.72], [0.72, 9.85, 8.88], [4.52, 4.55, 2.32], [9.95, 3.83, 2.28]], "Zr": [[4.19, 6.33, 3.41], [3.85, 7.03, 10.09], [9.48, 9.98, 10.42], [4.61, 9.48, 7.11], [9.91, 8.18, 4.27], [9.79, 2.0, 5.92], [6.97, 0.52, 4.87], [2.3, 4.21, 5.4], [2.36, 0.88, 4.81]]}}, "density": {"method": "The volume that VASP's r²SCAN+rVV10 gave after the learned potential's quench.", "known_error": "It was 4% from the measured density (root mean square) in 45 oxide glasses and dense films.", "g_per_cm3": 3.85}, "thermal_conductivity": {"method": "Calculated by the harmonic theory of Allen and Feldman, in r²SCAN+rVV10 without spin, by our plane-wave PAW DFT code. That relaxed the cell's atoms again at its volume, to 0.003 eV/Å, and found its force constants by perturbation theory, at 500 eV and Γ. They were interpolated to 4×4×4 wavevectors, with the long-ranged forces of the Born charges. A mode's diffusivity sums its couplings to the others by the heat flux, and we gave that sum's delta function a Gaussian's standard deviation of 1.4 meV, which is four spacings of the lower half of the modes. The modes have Bose–Einstein statistics, and the structure is frozen at every temperature. Anharmonicity, the long free paths of sound waves, any electrons' heat and a film's interfaces are left out.", "known_error": "It usually reads low, and it failed its check on films. For about 55 bulk oxide glasses at room temperature, it gave a median 0.8 of the measured value, and 0.65 to 1.1 for eight in ten. About a quarter of those were measured as diffusivities, which we multiplied by our own heat capacities. For 19 oxide and nitride films the median was 0.8 too, but that range was 0.5 to 1.6, and it predicted the changes between one laboratory's films no better than assuming none. In–Zn and In–Ga–Zn oxides read 0.45 to 0.75, and no oxide of Hf or Zr could be checked. Other temperatures are nearly unchecked, and the cold values can be much lower still, as Si₃N₄'s was at 100 K.", "cautions": ["Some of these results are doubtful; see the notes after them."], "at_300_k_w_per_m_k": 1.24, "along_x_y_and_z_at_300_k_w_per_m_k": [1.27, 1.26, 1.18], "by_temperature_w_per_m_k": {"100 K": 0.498, "150 K": 0.768, "200 K": 0.975, "250 K": 1.13, "300 K": 1.24, "400 K": 1.38, "500 K": 1.46, "600 K": 1.51}, "notes_on_the_results": {"cautions": ["In this cell, halving or doubling the Gaussian changes the value at 100 K by 11%."]}}, "dielectric_response": {"method": "Perturbation theory in r²SCAN+rVV10 by our DFT code, on a shifted 2×2×2 mesh, with the ions' part from the harmonic modes at Γ. One soft mode can dominate that part in a cell.", "known_error": "These weren't themselves checked against measurements. In 356 oxide cells both constants were a median 2% above those of a method in VASP, whose static constant erred by about 25% against measured oxides. That one was 1.6 to 1.8 times too high for five of nine films with much La or Zr, and only 0.4 to 0.6 of the four highest measured constants, those of Nb₂O₅, SrTa₂O₆, LaLuO₃ and a bismuth borate.", "electronic_dielectric_constant": 3.31, "static_dielectric_constant": 12.1, "mean_born_charges_e": {"Al": 2.86, "O": -2.04, "Zr": 4.73}}, "run_times": ["r²SCAN+rVV10 relaxation, perturbation theory with a field and Allen–Feldman sums in our DFT code (102 atoms): 320 s on 16 vCPUs (AMD EPYC)."]}